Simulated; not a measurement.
{"material": "amorphous Si₇₀N₃₀ at 2.607 g/cm³", "nominal_atomic_percent": {"N": 30.0, "Si": 70.0}, "how_its_cells_were_made": "Learned potentials (NEPs) cooled 6 melts of about 100 atoms (starting temperature 3100 to 3200 K) at 5.4 to 22 K/ps, at the stated density. Of several coolings of each, the amorphous one of lowest energy was annealed by the learned potential PET-MAD. The amorphous ones were 6 from NEP89. VASP, in r²SCAN+rVV10 without spin, then relaxed each glass's atoms at 0 K. Springs hindered gas molecules from forming while it was hot. The density is an input. So fast a quench leaves far more dangling bonds than a real film has, and the composition may really crystallise or unmix.", "cell": "Number 6 of 6. One cell's values scatter about the glass's.", "atoms_in_the_cell": {"N": 30, "Si": 70}, "structure": {"method": "A learned potential's quench, last relaxed in r²SCAN+rVV10 by our DFT code.", "cubic_cell_side_angstrom": 11.497, "positions_angstrom": {"N": [[1.23, 8.14, 2.14], [10.08, 0.39, 7.81], [2.71, 10.5, 1.3], [8.2, 10.68, 1.08], [0.01, 7.92, 4.65], [9.05, 2.6, 9.33], [6.84, 4.0, 10.16], [6.86, 10.06, 10.13], [11.43, 1.4, 10.3], [10.19, 9.08, 11.4], [6.47, 6.55, 2.56], [5.96, 8.92, 1.0], [10.0, 9.18, 2.67], [7.9, 6.02, 5.27], [9.3, 8.68, 9.01], [2.32, 2.68, 10.0], [1.18, 1.04, 7.94], [2.09, 8.61, 10.96], [0.26, 10.26, 6.24], [6.98, 1.24, 10.91], [0.89, 10.43, 3.47], [9.3, 11.32, 10.2], [11.16, 11.29, 1.18], [2.41, 11.38, 10.25], [3.66, 7.62, 1.83], [5.45, 6.43, 11.39], [3.2, 4.92, 8.44], [6.32, 2.56, 7.72], [8.04, 4.85, 7.86], [0.29, 10.09, 9.08]], "Si": [[8.01, 10.5, 5.23], [9.26, 7.64, 10.92], [0.22, 8.51, 6.26], [0.12, 11.16, 7.69], [4.94, 1.73, 8.45], [1.5, 1.23, 9.65], [6.93, 9.92, 2.03], [2.46, 3.39, 0.1], [4.11, 6.48, 5.81], [10.28, 9.86, 9.91], [3.67, 1.44, 3.36], [0.43, 3.17, 3.57], [8.5, 8.96, 3.56], [11.03, 5.56, 8.75], [4.63, 3.28, 0.8], [8.47, 11.28, 7.33], [9.65, 5.06, 1.17], [7.99, 6.37, 7.0], [7.09, 0.96, 4.33], [6.57, 4.16, 8.43], [5.63, 8.15, 5.47], [7.41, 5.26, 1.75], [11.0, 5.97, 11.05], [1.64, 5.53, 0.47], [10.58, 1.59, 4.56], [1.83, 2.36, 6.89], [7.2, 7.13, 4.09], [5.35, 7.35, 1.41], [7.39, 1.74, 6.59], [1.53, 4.25, 5.29], [5.4, 11.36, 3.21], [3.47, 5.04, 4.09], [8.7, 4.56, 4.71], [6.28, 7.91, 7.7], [2.37, 7.69, 6.83], [9.44, 2.86, 6.12], [2.25, 6.61, 2.51], [4.74, 5.65, 8.01], [1.82, 6.05, 8.39], [2.75, 0.86, 5.43], [1.93, 9.8, 9.68], [3.71, 11.09, 11.39], [4.89, 3.39, 3.17], [4.89, 7.28, 9.93], [8.8, 1.69, 2.97], [0.68, 11.32, 4.91], [5.21, 1.43, 10.91], [0.6, 6.27, 4.3], [1.25, 11.24, 1.97], [5.44, 9.38, 10.87], [9.99, 7.53, 7.74], [9.99, 1.17, 9.37], [7.67, 9.51, 8.68], [9.32, 2.77, 1.02], [1.66, 2.08, 1.92], [7.9, 2.7, 10.64], [3.58, 9.26, 8.09], [9.48, 3.87, 8.17], [7.26, 3.51, 3.28], [11.18, 1.4, 0.51], [3.13, 3.22, 8.56], [2.5, 7.02, 10.37], [0.13, 8.87, 3.22], [7.79, 11.23, 10.99], [6.07, 4.83, 11.48], [4.21, 11.3, 7.01], [2.49, 8.79, 1.17], [5.62, 10.4, 5.33], [9.87, 10.11, 1.22], [10.53, 4.98, 3.26]]}}, "density": {"method": "It's an input.", "g_per_cm3": 2.61}, "pressure": {"method": "The static pressure at that density, in r²SCAN+rVV10 by our DFT code.", "known_error": "It was within 1.5 GPa of VASP's in 19 films. It depends on the quench, and isn't a prediction of a deposited film's stress.", "gpa": 0.7}, "thermal_conductivity": {"method": "Calculated by the harmonic theory of Allen and Feldman, in r²SCAN+rVV10 without spin, by our plane-wave PAW DFT code. That relaxed the cell's atoms again at its volume, to 0.003 eV/Å, and found its force constants by perturbation theory, at 500 eV and the k-point (¼, ¼, ¼). They were interpolated to 4×4×4 wavevectors. The long-ranged forces of the Born charges are left out in this cell, where the filled and empty levels at that k-point, which may be a defect's, lie within 0.5 eV, and the levels there are smeared by 0.05 eV. A mode's diffusivity sums its couplings to the others by the heat flux, and we gave that sum's delta function a Gaussian's standard deviation of 1.4 meV, which is four spacings of the lower half of the modes. The modes have Bose–Einstein statistics, and the structure is frozen at every temperature. Anharmonicity, the long free paths of sound waves, any electrons' heat and a film's interfaces are left out.", "known_error": "It failed its check, and can read far too low. For 17 films of silicon nitride, silicon and carbon at room temperature, it gave a median 0.7 of the measured value, and 0.4 to 1.0 for eight in ten. It told them apart no better than one constant does. Hydrogenated silicon came out at a third of the measured value, and a bulk diamond-like carbon at under a tenth. Three carbon films read 0.8 to 1.5 at room temperature, and 0.4 to 0.9 at 100 K.", "cautions": ["Some of these results are doubtful; see the notes after them."], "at_300_k_w_per_m_k": 0.865, "along_x_y_and_z_at_300_k_w_per_m_k": [0.842, 0.903, 0.851], "by_temperature_w_per_m_k": {"100 K": 0.439, "150 K": 0.624, "200 K": 0.741, "250 K": 0.816, "300 K": 0.865, "400 K": 0.923, "500 K": 0.954, "600 K": 0.973}, "notes_on_the_results": {"cautions": ["In this cell, halving or doubling the Gaussian changes the value at 100 K by 15%."]}}, "run_times": ["r²SCAN+rVV10 relaxation, perturbation theory and Allen–Feldman sums in our DFT code (100 atoms): 620 s on 16 vCPUs (AMD EPYC)."]}